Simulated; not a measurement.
{"formula": "Ni3Zn2Sb", "space_group": "P-3m1", "property": "Mössbauer parameters", "of": {"nucleus": "121Sb"}, "method": {"name": "r²SCAN", "program": "dft", "known_error": "In our tests its isomer shifts missed 16 measured ones by 0.5 mm/s on average, and its quadrupole couplings missed 83 measured ones of various elements, three of them Sb's, by 10% in the median."}, "notes": ["The parameters are for atoms at rest. Velocities are for the γ ray of 37.13 keV. The coupling is eQVzz, for the ground level's tabulated quadrupole moment Q of −543 mb (Stone, IAEA, INDC(NDS)-0833, 2021).", "The isomer shift is against InSb, from the density at the nucleus by a straight line that is fitted to the measured shifts of 16 sites. In our tests that line put InSb itself at +0.47 mm/s, and not at zero. How well it ranks similar crystals hasn't been tested.", "Spin–orbit coupling is left out, which can move the gradients at and beside Sb. In our tests it moved some heavy elements' by next to nothing, and Bi's in Bi₂Se₃ by over half."], "values": {"sites": {"Sb": {"isomer_shift_mm_per_s": 3.08, "quadrupole_coupling_mm_per_s": -1.28, "Vzz_1e21_V_per_m2": 2.93, "asymmetry": 0, "Vzz_axis": "along c (towards a neighbouring Ni)"}}}, "structure": {"cell": {"a": 4.169, "c": 5.159}, "sites": [["Ni", "1a", 0, 0, 0], ["Ni", "2d", "1/3", "2/3", 0.3376], ["Zn", "2d", "1/3", "2/3", 0.8612], ["Sb", "1b", 0, 0, 0.5]], "relaxed_in": "r²SCAN", "starting_structure": "a calculated one from the Alexandria database"}, "ground_state": {"method": "r²SCAN", "program": "dft", "energy_above_hull_meV_per_atom": 99, "magnetic_order": "none"}, "notes_on_the_results": {"notes": ["By Löwdin's projections, Sb's valence shell holds 1.61 s and 3.98 p electrons, of which the p orbital along the axis of Vzz holds 1.31 electrons, and the two across it 1.34 each on average. These counts move charge from anions to cations, so they compare only between sites with like neighbours, and to about 0.03 electron. In our tests an imbalance of under 0.2 electron followed the gradient poorly. In a few test crystals an s electron was worth about −19 mm/s of shift, and a p electron +1."]}, "run_times": {"this_property": ["r²SCAN single point with electric field gradients (6 atoms, 6,174 k-points): 21 s on 16 vCPUs (Intel Xeon).", "r²SCAN single point with electric field gradients (6 atoms, 2,250 k-points): 44 s on 4 vCPUs (Intel Xeon).", "r²SCAN single point (6 atoms, 1,152 k-points): 20 s on 4 vCPUs (Intel Xeon).", "Together these used 9.9 vCPU-minutes."]}}